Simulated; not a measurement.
{"material": "amorphous Ti₃₇Al₃₅Hf₂₈ oxide", "family": "amorphous high-κ oxides", "design": {"base": "Al", "second": "Ti", "second_percent": 37, "third": "Hf", "third_percent": 28, "fourth": null, "fourth_percent": 0, "nitrogen": 0}, "nominal_atomic_percent": {"Al": 12.39, "Hf": 9.91, "O": 64.6, "Ti": 13.1}, "method": "One cell of this glass, which learned potentials quenched from the melt and DFT then relaxed. One cell's values scatter about the glass's. Springs kept the hot anions from pairing. So fast a quench leaves more disorder than a real glass has, and the composition may really crystallise or unmix. VASP then calculated the cells in r²SCAN+rVV10 at one k-point, without spin. A cell counts as relaxed if no force is over 0.15 eV/Å. A learned potential proposes how the ions follow a strain or a field, and directions in which it slides are pinned. That can leave one cell's modulus a fifth too high. The moduli are Voigt's averages, an upper bound. Neighbours are counted within 1.32 times the cation's usual distance to its three nearest anions, and their means are over the cations. The mean bond length averages each kind of bond's median. The formation energy is from the elements' crystals and molecules, whose runs had their own cutoff and k-meshes, with no correction. The electrons' responses are plain r²SCAN's. The spectrum is of independent electrons on a finer mesh, with the empty bands raised by HSE06's shift. Tauc's line is fitted where α is 30,000 to 200,000 per cm, and no gap is given where it ends well below the cells' lowest transitions. The index is at 633 nm, from ε∞ in a finite field, with that spectrum's dispersion.", "check_against_measurements": {"summary": "Against measurements on dense films and bulk glasses of oxides and oxynitrides, this method's mean error, and its root-mean-square error in a change, were: density 1% low and 5% (45 cases); Young's modulus 18% low and 21% (29 cases); index 1% high and 3% (34 cases); dielectric constant κ 3% low and 37% (76 cases); Tauc gap 13% low and 23% (31 cases, and 1 with no value). Over amorphous materials of all sorts, they were 1% high and 2% for 50 bond lengths, and 1% high and 13% for 53 coordination numbers. No formation energy or thermal conductivity was compared.", "properties": {"density": {"bar": "met", "least_change_taken_as_resolved": "12%"}, "Young's modulus": {"bar": "missed, with an error in a change of 21% (23% among films), against a bar of 11% and 64% for predicting no change", "least_change_taken_as_resolved": "26%"}, "refractive index": {"bar": "missed, with an error in a change of 4.1% among films, against a bar of 3.5% and 19% for predicting no change", "least_change_taken_as_resolved": "7%"}, "dielectric constant κ": {"bar": "missed, with an error in a change of 37% (45% among films), against a bar of 15% and 90% for predicting no change", "least_change_taken_as_resolved": "57%"}, "Tauc gap": {"bar": "missed, with an error in a change of 23%, against a bar of 9% and 39% for predicting no change", "least_change_taken_as_resolved": "26%"}, "mean bond length": {"bar": "missed, with an error in a change of 2.7% among films, against a bar of 2% and 22% for predicting no change", "least_change_taken_as_resolved": "4%"}, "mean coordination number": {"bar": "missed, with an error in a change of 13% (15% among films), against a bar of 10% and 69% for predicting no change", "least_change_taken_as_resolved": "17%"}}}, "atoms_in_the_cell": {"Al": 12, "Hf": 10, "O": 64, "Ti": 13}, "density_g_per_cm3": 5.411, "youngs_modulus_gpa": 146.174, "mean_coordination": 5.343, "mean_bond_length_angstrom": 1.947, "formation_energy_ev_per_atom": -3.393, "static_dielectric_constant": 16.651, "refractive_index": 2.055, "tauc_gap_ev": 4.429, "bulk_modulus_gpa": 120.809, "shear_modulus_gpa": 56.293, "electronic_dielectric_constant": 4.068, "hse06_gap_between_levels_at_gamma_ev": 4.216, "failures": [], "structure_from_the_learned_potential": {"cubic_cell_side_angstrom": 10.491, "positions_angstrom": {"Al": [[8.781, 4.595, 9.526], [5.954, 8.423, 1.077], [7.832, 5.649, 4.285], [6.336, 6.104, 10.022], [3.389, 2.352, 6.122], [9.293, 8.402, 3.282], [4.799, 1.158, 9.456], [6.992, 1.764, 8.18], [4.296, 2.73, 3.211], [4.598, 5.369, 1.864], [8.607, 2.957, 3.518], [6.257, 3.211, 5.562]], "Hf": [[1.764, 6.851, 2.019], [0.842, 0.97, 1.675], [0.126, 7.712, 9.291], [7.78, 9.217, 8.91], [6.761, 6.369, 7.075], [1.046, 4.04, 3.9], [1.479, 4.21, 0.172], [3.586, 9.858, 2.486], [9.272, 5.795, 1.664], [4.825, 9.531, 7.024]], "O": [[5.289, 3.75, 2.133], [5.65, 1.683, 0.381], [10.365, 7.501, 2.057], [7.887, 9.149, 4.246], [1.857, 2.383, 0.723], [9.233, 8.709, 10.164], [3.341, 6.143, 6.296], [7.956, 2.587, 1.77], [0.02, 2.222, 3.142], [10.031, 3.496, 10.41], [7.717, 2.919, 9.441], [8.496, 5.569, 5.992], [6.069, 10.208, 5.467], [2.084, 10.009, 1.123], [6.681, 7.929, 10.0], [7.157, 9.881, 1.161], [5.456, 8.764, 2.842], [3.271, 3.706, 7.244], [6.56, 6.753, 5.017], [1.738, 2.25, 5.432], [0.673, 4.962, 1.905], [0.922, 7.17, 7.346], [3.174, 0.563, 9.411], [10.08, 5.929, 10.134], [4.694, 2.697, 4.975], [9.295, 4.68, 3.428], [10.261, 8.052, 4.75], [3.594, 0.752, 6.871], [2.719, 3.446, 3.264], [4.387, 9.216, 0.637], [7.16, 3.934, 4.261], [9.669, 0.954, 0.438], [7.173, 1.927, 6.396], [1.201, 9.514, 8.893], [1.788, 5.982, 3.941], [4.346, 1.07, 2.819], [9.647, 10.072, 2.56], [2.111, 5.076, 8.957], [3.687, 8.658, 8.389], [5.546, 6.624, 1.121], [9.244, 8.462, 7.641], [5.431, 4.417, 10.089], [5.974, 4.442, 6.782], [0.831, 4.687, 5.955], [4.377, 8.382, 5.364], [9.532, 2.78, 5.212], [6.577, 8.379, 7.312], [9.539, 3.747, 8.049], [1.355, 10.107, 6.244], [7.835, 1.269, 3.693], [2.982, 5.41, 1.148], [5.225, 6.147, 8.429], [9.57, 0.031, 5.669], [4.458, 5.901, 3.564], [5.98, 0.118, 8.552], [2.792, 8.104, 3.184], [0.7, 1.679, 8.367], [7.759, 5.821, 8.699], [5.294, 2.482, 8.351], [1.844, 7.632, 0.026], [8.449, 0.703, 8.511], [1.695, 0.264, 3.527], [8.156, 6.9, 2.979], [7.726, 5.079, 0.565]], "Ti": [[3.398, 6.826, 4.572], [0.044, 8.717, 6.321], [6.511, 3.184, 0.687], [0.641, 0.959, 4.817], [4.746, 4.316, 8.23], [9.636, 1.966, 9.339], [6.151, 8.512, 4.479], [1.954, 5.561, 7.212], [7.82, 0.379, 5.225], [1.892, 0.407, 7.956], [9.604, 4.152, 6.352], [8.276, 0.555, 1.803], [2.903, 9.109, 9.962]]}}, "structure_relaxed_by_dft": {"cubic_cell_side_angstrom": 10.484, "positions_angstrom": {"Al": [[8.782, 4.592, 9.518], [5.944, 8.412, 1.08], [7.829, 5.644, 4.286], [6.332, 6.107, 10.014], [3.379, 2.347, 6.109], [9.283, 8.397, 3.278], [4.783, 1.16, 9.445], [6.971, 1.77, 8.179], [4.298, 2.729, 3.205], [4.594, 5.369, 1.878], [8.609, 2.948, 3.512], [6.249, 3.218, 5.563]], "Hf": [[1.762, 6.858, 2.009], [0.836, 0.97, 1.671], [0.12, 7.708, 9.277], [7.769, 9.213, 8.891], [6.757, 6.365, 7.073], [1.044, 4.041, 3.884], [1.481, 4.213, 0.175], [3.578, 9.856, 2.49], [9.272, 5.79, 1.663], [4.815, 9.525, 7.014]], "O": [[5.288, 3.749, 2.126], [5.662, 1.677, 0.366], [10.351, 7.502, 2.05], [7.886, 9.149, 4.25], [1.856, 2.384, 0.712], [9.211, 8.697, 10.155], [3.33, 6.157, 6.301], [7.951, 2.583, 1.776], [0.008, 2.241, 3.111], [10.022, 3.489, 10.403], [7.717, 2.921, 9.428], [8.496, 5.57, 5.991], [6.072, 10.199, 5.464], [2.075, 9.998, 1.12], [6.662, 7.933, 9.988], [7.148, 9.862, 1.175], [5.443, 8.758, 2.842], [3.263, 3.713, 7.205], [6.555, 6.741, 5.019], [1.735, 2.243, 5.416], [0.675, 4.964, 1.905], [0.908, 7.132, 7.358], [3.16, 0.567, 9.408], [10.101, 5.904, 10.124], [4.691, 2.697, 4.97], [9.293, 4.68, 3.433], [10.259, 8.04, 4.744], [3.59, 0.751, 6.861], [2.722, 3.442, 3.249], [4.377, 9.205, 0.64], [7.166, 3.927, 4.265], [9.667, 0.957, 0.438], [7.167, 1.943, 6.4], [1.185, 9.502, 8.893], [1.791, 5.981, 3.933], [4.361, 1.069, 2.817], [9.64, 10.068, 2.562], [2.182, 5.05, 8.959], [3.661, 8.666, 8.375], [5.554, 6.614, 1.134], [9.234, 8.452, 7.635], [5.446, 4.414, 10.072], [5.959, 4.45, 6.78], [0.832, 4.679, 5.94], [4.375, 8.386, 5.359], [9.543, 2.75, 5.206], [6.565, 8.374, 7.307], [9.543, 3.754, 8.038], [1.359, 10.08, 6.245], [7.847, 1.261, 3.698], [2.983, 5.414, 1.158], [5.214, 6.153, 8.429], [9.569, 0.022, 5.67], [4.459, 5.888, 3.58], [5.969, 0.128, 8.542], [2.79, 8.1, 3.18], [0.696, 1.67, 8.359], [7.763, 5.821, 8.697], [5.271, 2.488, 8.343], [1.835, 7.619, 0.019], [8.431, 0.706, 8.503], [1.688, 0.267, 3.522], [8.146, 6.895, 2.981], [7.726, 5.071, 0.562]], "Ti": [[3.384, 6.824, 4.566], [0.055, 8.696, 6.322], [6.508, 3.187, 0.683], [0.631, 0.956, 4.819], [4.718, 4.334, 8.229], [9.625, 1.964, 9.334], [6.151, 8.497, 4.472], [1.959, 5.536, 7.214], [7.816, 0.377, 5.237], [1.891, 0.399, 7.958], [9.598, 4.143, 6.336], [8.264, 0.556, 1.807], [2.895, 9.093, 9.966]]}}, "run_times": ["melt and quench on the learned potential PET-MAD-S 1.6 (with VASP's single points, to correct its pressure), 6 runs (96 to 104 atoms): 6,669 to 12,109 s each on 4 vCPUs (AMD EPYC).", "r²SCAN+rVV10 relaxation in VASP, 6 runs (96 to 104 atoms): 344 to 1,376 s each on 16 vCPUs (AMD EPYC, Intel Xeon).", "r²SCAN response to a field in VASP, 4 runs (96 to 99 atoms): 898 to 1,702 s each on 16 vCPUs (AMD EPYC, Intel Xeon).", "r²SCAN+rVV10 force constants in VASP, 4 runs (96 to 99 atoms): 617 to 1,511 s each on 16 vCPUs (AMD EPYC, Intel Xeon).", "r²SCAN+rVV10 elastic constants in VASP, 6 runs (96 to 104 atoms): 941 to 1,530 s each on 16 vCPUs (AMD EPYC).", "HSE06 levels in VASP, 4 runs (96 to 99 atoms): 139 to 751 s each on 16 vCPUs (AMD EPYC, Intel Xeon).", "r²SCAN optical spectrum in VASP, 4 runs (96 to 99 atoms): 341 to 967 s each on 16 vCPUs (AMD EPYC, Intel Xeon)."]}